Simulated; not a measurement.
{"material": "amorphous B₅₇Li₃₅Al₈ oxide", "nominal_atomic_percent": {"Al": 3.72, "B": 26.51, "Li": 16.28, "O": 53.49}, "how_its_cells_were_made": "The learned potential PET-MAD-S 1.6 cooled 6 melts of about 100 atoms (starting temperature 2300 to 2700 K) at 64 to 75 K/ps, with its pressure corrected to DFT's, to 45% of their starting temperature, and then to 300 K in a few ps. VASP, in r²SCAN+rVV10 without spin, then relaxed each glass's atoms and volume at 0 K. Springs kept the hot anions from pairing. So fast a quench leaves more disorder than a real glass has, and the composition may really crystallise or unmix.", "cell": "Number 1 of 6. One cell's values scatter about the glass's.", "atoms_in_the_cell": {"Al": 4, "B": 26, "Li": 16, "O": 53}, "structure": {"method": "A learned potential's quench, last relaxed in r²SCAN+rVV10 by our DFT code.", "cubic_cell_side_angstrom": 10.333, "positions_angstrom": {"Al": [[3.97, 5.9, 7.89], [5.94, 4.1, 2.09], [5.01, 1.43, 5.11], [9.48, 3.75, 7.44]], "B": [[3.88, 3.34, 3.79], [8.4, 8.47, 9.3], [1.8, 7.19, 6.28], [3.42, 7.75, 4.57], [0.03, 5.17, 2.21], [8.2, 4.29, 3.44], [3.94, 5.27, 5.25], [3.8, 9.98, 8.55], [9.9, 10.31, 3.83], [6.37, 9.24, 4.27], [4.01, 8.34, 6.83], [6.54, 6.79, 8.98], [7.74, 2.62, 8.95], [8.02, 0.22, 8.1], [6.59, 4.62, 9.85], [0.45, 6.17, 7.1], [2.78, 4.44, 9.92], [3.83, 0.95, 0.31], [1.71, 2.19, 0.66], [0.98, 2.22, 5.7], [2.8, 0.91, 6.86], [8.32, 9.59, 5.66], [6.02, 1.46, 1.28], [4.7, 8.24, 2.57], [9.68, 8.05, 0.99], [7.29, 3.26, 5.56]], "Li": [[4.61, 3.33, 7.0], [2.97, 5.48, 2.42], [0.93, 10.23, 1.5], [8.11, 9.94, 1.84], [9.25, 5.83, 9.64], [7.37, 7.14, 2.68], [7.41, 1.52, 3.41], [1.05, 9.53, 5.46], [4.51, 6.42, 0.35], [2.09, 1.19, 3.81], [1.31, 6.48, 0.83], [5.74, 9.19, 0.23], [10.13, 3.46, 0.22], [1.2, 4.59, 4.5], [1.37, 8.15, 3.03], [10.07, 2.36, 2.99]], "O": [[5.2, 6.67, 8.84], [1.75, 1.01, 5.99], [9.31, 7.7, 9.93], [8.65, 9.79, 9.05], [9.95, 5.41, 7.82], [4.71, 1.79, 0.87], [3.3, 4.5, 8.63], [0.86, 10.06, 3.5], [10.07, 5.24, 0.89], [2.5, 1.02, 0.61], [4.27, 10.29, 9.78], [0.4, 2.81, 6.76], [1.47, 5.73, 6.23], [3.92, 1.98, 3.83], [4.64, 5.29, 6.41], [0.57, 2.11, 1.32], [3.4, 4.02, 4.91], [0.65, 8.25, 1.23], [5.9, 8.36, 3.33], [6.0, 0.21, 4.39], [7.29, 5.64, 9.2], [2.88, 5.49, 0.43], [6.56, 0.27, 1.14], [4.31, 8.45, 5.54], [0.95, 2.6, 4.43], [4.55, 9.12, 7.8], [4.03, 1.4, 6.57], [7.95, 3.76, 6.61], [9.0, 3.13, 9.03], [3.71, 6.31, 4.42], [7.44, 1.4, 8.42], [8.63, 8.17, 1.82], [3.49, 8.33, 3.26], [3.06, 7.35, 7.23], [6.65, 3.33, 9.41], [2.08, 3.27, 10.22], [1.13, 5.67, 2.81], [7.12, 8.03, 8.97], [2.65, 0.19, 8.02], [7.49, 8.78, 4.92], [7.93, 3.23, 4.31], [9.0, 0.66, 3.11], [7.88, 10.09, 6.83], [4.82, 7.94, 1.29], [6.04, 2.75, 5.64], [4.34, 4.11, 2.77], [9.51, 4.41, 3.09], [0.61, 7.54, 7.07], [6.64, 2.5, 1.97], [7.18, 5.06, 2.97], [5.83, 4.95, 0.58], [2.04, 7.91, 5.1], [9.56, 9.9, 5.18]]}}, "density": {"method": "The volume that VASP's r²SCAN+rVV10 gave after the learned potential's quench.", "known_error": "It was 4% from the measured density (root mean square) in 45 oxide glasses and dense films.", "g_per_cm3": 2.03}, "thermal_conductivity": {"method": "Calculated by the harmonic theory of Allen and Feldman, in r²SCAN+rVV10 without spin, by our plane-wave PAW DFT code. That relaxed the cell's atoms again at its volume, to 0.003 eV/Å, and found its force constants by perturbation theory, at 500 eV and Γ. They were interpolated to 4×4×4 wavevectors, with the long-ranged forces of the Born charges. A mode's diffusivity sums its couplings to the others by the heat flux, and we gave that sum's delta function a Gaussian's standard deviation of 1.7 meV, which is four spacings of the lower half of the modes. The modes have Bose–Einstein statistics, and the structure is frozen at every temperature. Anharmonicity, the long free paths of sound waves, any electrons' heat and a film's interfaces are left out.", "known_error": "It usually reads low, and it failed its check on films. For about 55 bulk oxide glasses at room temperature, it gave a median 0.8 of the measured value, and 0.65 to 1.1 for eight in ten. About a quarter of those were measured as diffusivities, which we multiplied by our own heat capacities. For 19 oxide and nitride films the median was 0.8 too, but that range was 0.5 to 1.6, and it predicted the changes between one laboratory's films no better than assuming none. In–Zn and In–Ga–Zn oxides read 0.45 to 0.75, and no oxide of Hf or Zr could be checked. Other temperatures are nearly unchecked, and the cold values can be much lower still, as Si₃N₄'s was at 100 K.", "at_300_k_w_per_m_k": 0.743, "along_x_y_and_z_at_300_k_w_per_m_k": [0.739, 0.781, 0.709], "by_temperature_w_per_m_k": {"100 K": 0.373, "150 K": 0.506, "200 K": 0.606, "250 K": 0.683, "300 K": 0.743, "400 K": 0.832, "500 K": 0.893, "600 K": 0.936}}, "dielectric_response": {"method": "Perturbation theory in r²SCAN+rVV10 by our DFT code, on a shifted 2×2×2 mesh, with the ions' part from the harmonic modes at Γ. One soft mode can dominate that part in a cell.", "known_error": "These weren't themselves checked against measurements. In 356 oxide cells both constants were a median 2% above those of a method in VASP, whose static constant erred by about 25% against measured oxides. That one was 1.6 to 1.8 times too high for five of nine films with much La or Zr, and only 0.4 to 0.6 of the four highest measured constants, those of Nb₂O₅, SrTa₂O₆, LaLuO₃ and a bismuth borate.", "electronic_dielectric_constant": 2.3, "static_dielectric_constant": 5.68, "mean_born_charges_e": {"Al": 2.65, "B": 2.13, "Li": 1.04, "O": -1.56}}, "run_times": ["r²SCAN+rVV10 relaxation, perturbation theory with a field and Allen–Feldman sums in our DFT code (99 atoms): 357 s on 16 vCPUs (AMD EPYC)."]}